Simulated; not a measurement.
{"formula": "Cs2PbZnCl6", "space_group": "Fm-3m", "property": "refractive index and optical absorption", "method": {"name": "r²SCAN+rVV10 by independent particles, moved to HSE06's gap, without excitons, local fields, phonons or spin–orbit coupling", "program": "dft", "known_error": "In our tests on 54 crystals with direct gaps over 1.2 eV, it missed the refractive index measured below the gap by 3% on average, while Abbe numbers were about a quarter too high, and absorption near the edge was often only half the measured."}, "notes": ["The onsets share the error of HSE06's gap. In our tests on ten halides of Tl or Pb, HSE06 without spin–orbit coupling missed the measured gap by 0.3 eV on average, either way.", "In our tests on five halides of Tl or Pb, HSE06's gap with the coupling was 0.4 to 1.0 eV narrower than the measured one.", "Coordinates of k are in the reciprocal axes of the conventional cell.", "The remaining notes are on the crystal's structure and ground state.", "Without spin–orbit coupling, the gap in r²SCAN+rVV10 of a halide of Tl or Pb is typically about 10% too narrow.", "With spin–orbit coupling a gap in r²SCAN+rVV10 is usually too narrow, so it needn't be nearer the real one than the gap without."], "caution": "Some of these results are doubtful; see the notes after them.", "structure": {"cell": {"a": 10.551}, "sites": [["Cs", "8c", 0.25, 0.25, 0.25], ["Pb", "4a", 0, 0, 0], ["Zn", "4b", 0.5, 0.5, 0.5], ["Cl", "24e", 0.2676, 0, 0]], "relaxed_in": "r²SCAN+rVV10", "starting_structure": "a calculated one from the Alexandria database"}, "values": {"refractive_index_at_long_wavelengths": 1.89, "electronic_permittivity": 3.56, "refractive_index_at_589_nm": 1.94, "abbe_number": 22, "onset_of_direct_absorption_at_1_per_μm_eV": 4.38, "onset_above_band_gap_eV": 0.84, "onset_of_direct_absorption_at_10_per_μm_eV": 4.38, "direct_absorption_at_589_nm_per_μm": 0, "efficiency_of_an_ideal_solar_cell_0.5_μm_thick_by_direct_absorption_percent": 0.0}, "ground_state": {"method": "r²SCAN+rVV10", "program": "dft", "energy_above_hull_meV_per_atom": 34, "magnetic_order": "none"}, "notes_on_the_results": {"notes": ["Every transition is moved up by 0.60 eV, which makes the least direct gap 4.38 eV, as in HSE06. The band gap in HSE06 is 3.54 eV, and without phonons nothing is absorbed between the two.", "The transition across r²SCAN+rVV10's least direct gap, at a point near k = (0.66, 0.48, 0.35), is allowed: its Kane energy 2|p|²/m is 2.58 eV, as a mean over polarisations.", "Up to 11 eV, the mean ε₂, smoothed by 0.1 eV, has peaks of 2.7 at 4.6 eV, 4.8 at 5.8 eV and 3.9 at 9.5 eV.", "Spin–orbit coupling, which is left out, narrows the least direct gap by 0.30 eV, and may move the onsets by as much."]}, "run_times": {"this_property": ["HSE06 single point with band energies (10 atoms, 3×3×3 k-mesh, bands at 4 k-points): 15 s on 16 vCPUs (Intel Xeon).", "r²SCAN+rVV10 single point with independent-particle optics (10 atoms, 4×4×4 k-mesh, 96 bands, k·p interpolation between the k-points): 32 s on 4 vCPUs (Intel Xeon).", "r²SCAN+rVV10 single point with independent-particle optics (10 atoms, 4×4×4 k-mesh, 1 k-point for the optics, 26 empty bands): 27 s on 4 vCPUs (Intel Xeon).", "Together these used 7.9 vCPU-minutes."]}}